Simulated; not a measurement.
{"formula": "Cs3RhBr6", "space_group": "C2/m", "property": "relaxed structure and formation energy", "method": {"name": "r²SCAN+rVV10", "program": "dft"}, "notes": ["A learned potential took the relaxation's first steps, and DFT finished it. No distortion of lower symmetry was looked for, except any that an order of spins or orbitals brings, so the crystal may be unstable against one.", "The hull is built from a list of measured and predicted phases of these elements, in the same method. Most of those were relaxed by a learned potential and then loosely by DFT, which in a few left the potential's cell as it was.", "In our tests the cohesive energies of 22 transition metals missed by 0.4 eV per atom on average, and a compound carries its elements' errors in proportion.", "A label such as Cs1 counts that element's sites, in the structure's order.", "The formation energy is relative to bcc Cs, fcc Rh and solid Br₂.", "Our list of phases has no other structure of this formula, so none was compared.", "In our tests on compounds of Rh, Ir, Pd, Pt or Au with oxygen or a halogen, the gap in r²SCAN+rVV10 was typically 30 to 50% narrower than HSE06's, which may itself be too wide."], "structure": {"cell": {"a": 13.424, "b": 7.731, "c": 8.504, "beta": 121.44}, "sites": [["Cs", "2a", 0, 0, 0], ["Cs", "4i", 0.2315, 0, 0.7375], ["Rh", "2d", 0, 0.5, 0.5], ["Br", "4i", 0.2958, 0, 0.2273], ["Br", "8j", 0.0519, 0.2732, 0.3465]], "relaxed_in": "r²SCAN+rVV10", "before_relaxation": {"source": "a calculated one from the Alexandria database", "space_group": "C2/m", "cell": {"a": 13.996, "b": 8.039, "c": 8.6, "beta": 122.89}, "sites": [["Cs", "2a", 0, 0, 0], ["Cs", "4i", 0.2367, 0, 0.7334], ["Rh", "2d", 0, 0.5, 0.5], ["Br", "4i", 0.2971, 0, 0.2214], ["Br", "8j", 0.0492, 0.2792, 0.346]]}}, "values": {"formation_energy_eV_per_atom": -1.434, "energy_above_hull_meV_per_atom": 61, "cohesive_energy_eV_per_atom": 3.14, "band_gap_eV": 1.95, "gap_is_direct": false, "least_direct_gap_eV": 1.97, "density_g_per_cm3": 4.33, "volume_Å3_per_atom": 37.65, "magnetic_order": "none", "dimensions_of_bonding": 3, "is_polar": false, "nearest_neighbours_Å": {"Rh–Br": 2.49, "Cs–Br": 3.39}, "neighbours": {"Cs1": "6 Br at 3.39 Å [CsBr₆ octahedron, angles 77 to 103°]", "Cs2": "9 Br at 3.60 to 4.08 Å [1 more Br at 4.84 Å]", "Rh": "6 Br (4 at 2.49 and 2 at 2.50 Å) [RhBr₆ octahedron]", "Br1": "1 Rh at 2.50 Å and 4 Cs (1 at 3.39, 1 at 3.79 and 2 at 3.91 Å)", "Br2": "1 Rh at 2.49 Å and 4 Cs at 3.39 to 4.08 Å"}, "lowest_mixture_of_other_formulas": [{"formula": "Cs3Rh2Br9", "space_group": "P6_3/mmc", "share_of_atoms": 0.7, "formation_energy_eV_per_atom": -1.253, "structure_is_from": "Alexandria"}, {"formula": "CsBr", "space_group": "Pm-3m", "share_of_atoms": 0.3, "formation_energy_eV_per_atom": -2.06, "structure_is_from": "the Materials Project"}], "energy_above_that_mixture_meV_per_atom": 61}, "notes_on_the_results": {"notes": ["No moments survive from a start with parallel spins.", "The band gap is indirect, from the zone-boundary point k = (0.5, 0.5, −0.5) to the zone-boundary point k = (1, 0, 0). The least direct gap lies at the zone-boundary point k = (1, 0, 0). Here k is in the reciprocal axes of the conventional cell."], "on_the_method": {"known_error": "On compounds with a large volume per atom in our tests, it missed measured formation enthalpies by 0.06 eV per atom and volumes by 1.7% on average. Its competing phases and elements may have used any of our builds. Put on one zero, their energies agreed within 0.13 meV per atom in nine of ten, but about one magnetic run in fifty ended in another state."}}, "run_times": {"relaxation_and_ground_state": ["The learned potential PET-MAD, first guess at the structure, which DFT may not use (10 atoms): 10 s on 4 vCPUs (AMD EPYC).", "r²SCAN+rVV10 single point (10 atoms, 3×3×3 k-mesh, spin-polarised): 21 s on 4 vCPUs (AMD EPYC).", "r²SCAN+rVV10 relaxation, 2 runs (10 atoms): 8 s (120 k-points, 2 steps) and 18 s (3×3×3 k-mesh, 6 steps) on 16 vCPUs (Intel Xeon).", "r²SCAN+rVV10 single point with band energies, 2 runs (10 atoms, 3×3×3 k-mesh): 9 s (bands at 48 k-points) and 17 s (bands at 77 k-points) on 16 vCPUs (Intel Xeon).", "Together these used 16 vCPU-minutes."]}}